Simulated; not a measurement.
{"formula": "VOF3", "space_group": "P2_1/c", "property": "relaxed structure and formation energy", "method": {"name": "r²SCAN+rVV10", "program": "dft", "known_error": "On crystals of molecules or chains in our tests, it missed measured formation enthalpies by 0.07 eV per atom and volumes by 3% on average; but in 131 F-rich crystals, r²SCAN+rVV10, mostly without a U, made every volume smaller than the measured one, by 6% on average. Its competing phases and elements may have used any of our builds. Put on one zero, their energies agreed within 0.13 meV per atom in nine of ten, but about one magnetic run in fifty ended in another state."}, "notes": ["The hull is built from a list of measured and predicted phases of these elements, in the same method. Most of those were relaxed by a learned potential and then loosely by DFT, which in a few left the potential's cell as it was.", "In our tests the cohesive energies of 22 transition metals missed by 0.4 eV per atom on average, and a compound carries its elements' errors in proportion.", "A label such as F1 counts that element's sites, in the structure's order.", "A crystal with this formula and space group has been made, but this one began from another, predicted structure, and needn't have the same arrangement of atoms.", "The formation energy is relative to bcc V, O₂ molecules and F₂ molecules.", "In our tests on thirteen oxides of pentavalent V, the gap in r²SCAN was from 13% narrower than the measured one to 30% wider, and more often wider."], "caution": "Some of these results are doubtful; see the notes after them.", "values": {"formation_energy_eV_per_atom": -2.876, "energy_above_hull_meV_per_atom": 15, "cohesive_energy_eV_per_atom": 4.96, "band_gap_eV": 3.76, "gap_is_direct": false, "least_direct_gap_eV": 3.81, "density_g_per_cm3": 3.23, "volume_Å3_per_atom": 12.74, "magnetic_order": "none", "dimensions_of_bonding": 1, "is_polar": false, "nearest_neighbours_Å": {"V–O": 1.55, "V–F": 1.72}, "neighbours": {"V": "1 O at 1.55 Å and 5 F (4 at 1.72 to 2.06 and 1 at 2.32 Å) [VOF₅ octahedron, uneven bonds, angles 69 to 104°]", "O": "1 V at 1.55 Å", "F1": "2 V at 1.87 and 2.06 Å (112° apart)", "F2": "2 V at 1.80 and 2.32 Å (104° apart)", "F3": "1 V at 1.72 Å"}, "shortest_distances_of_other_pairs_Å": {"V–V": 3.25}, "lowest_mixture_of_other_formulas": [{"formula": "V6O5F19", "space_group": "P1", "share_of_atoms": 0.857, "formation_energy_eV_per_atom": -2.917, "structure_is_from": "the Materials Project"}, {"formula": "V2O3F4", "space_group": "C2/c", "share_of_atoms": 0.129, "formation_energy_eV_per_atom": -2.801, "structure_is_from": "our own calculations"}, {"formula": "O2", "space_group": "C2/m", "share_of_atoms": 0.014, "formation_energy_eV_per_atom": -0.068, "structure_is_from": "the Materials Project"}], "energy_above_that_mixture_meV_per_atom": -14}, "measured": ["Measured on VOF3 (phase not stated): density 2.459 g/cm³ (293 K, pycnometry).", "Measured: volume 13.02 Å³/atom (183 K, diffraction)."], "structure": {"cell": {"a": 4.714, "b": 12.022, "c": 4.706, "beta": 72.78}, "sites": [["V", "4e", -0.0199, 0.1567, 0.2787], ["O", "4e", 0.24, 0.5709, 0.0297], ["F", "4e", 0.2235, 0.7068, 0.4818], ["F", "4e", 0.2175, 0.1927, 0.5009], ["F", "4e", 0.2331, 0.0768, 0.0224]], "relaxed_in": "r²SCAN+rVV10", "before_relaxation": {"source": "a calculated one from the Materials Project", "space_group": "P2_1/c", "cell": {"a": 4.976, "b": 12.454, "c": 4.909, "beta": 94.45}, "sites": [["V", "4e", 0.0379, 0.1594, 0.2883], ["O", "4e", 0.1806, 0.5779, 0.1119], ["F", "4e", 0.1429, 0.7066, 0.5475], ["F", "4e", 0.2593, 0.1919, 0.593], ["F", "4e", 0.269, 0.0754, 0.1394]]}}, "notes_on_the_results": {"notes": ["DFT reaches this structure both by itself and after a learned potential has taken the relaxation's first steps. No distortion of lower symmetry was looked for, except any that an order of spins or orbitals brings, so the crystal may be unstable against one.", "The crystal's relaxation moved far from the starting structure.", "Through its 1 O and 5 F, V shares edges with 2 V.", "The strongest bonds, judged by their lengths, form chains, and the shortest contact between those is O–O at 2.91 Å.", "The crystal lies 15 meV per atom above another structure of this formula, one from our own calculations in space group P2_1/c too but with its atoms arranged differently. That structure has a formation energy of −2.891 eV per atom and 12.7 Å³ per atom, and is listed with 20 atoms in its primitive cell. On its own mesh of k-points, that structure's gap is 3.8 eV in r²SCAN+rVV10.", "No moments survive from a start with parallel spins.", "The band gap is indirect, from a point near k = (0.36, 0.01, 0.45) to the zone-boundary point k = (0.5, 0, 0). The least direct gap lies at the zone-boundary point k = (0.5, 0, 0). Here k is in the reciprocal axes of the conventional cell."]}, "run_times": {"relaxation_and_ground_state": ["The learned potential PET-OMat, first guess at the structure, which DFT may not use (20 atoms): 14 s on 4 vCPUs (Intel Xeon).", "r²SCAN+rVV10 single point, 2 runs (20 atoms, 30 k-points, spin-polarised): 7 to 23 s each on 16 vCPUs (Intel Xeon).", "r²SCAN+rVV10 relaxation, 7 runs (20 atoms): from 4 s (30 k-points, 2 steps) to 37 s (36 k-points, 12 steps) on 16 vCPUs, summing to 1.7 min.", "r²SCAN+rVV10 single point with band energies, 2 runs (20 atoms, 32 k-points): 7 s (bands at 49 k-points) and 9 s (bands at 112 k-points) on 16 vCPUs (Intel Xeon).", "r²SCAN+rVV10 single point with band energies (20 atoms, 32 k-points, bands at 17 k-points): 18 s on 4 vCPUs (Intel Xeon).", "Together these used 42 vCPU-minutes."]}}